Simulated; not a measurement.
{"formula": "Cu2O3", "space_group": "Ia-3", "property": "electric field gradients and quadrupole couplings", "method": {"name": "r²SCAN", "program": "dft", "known_error": "In our tests on 74 crystals, none a known magnet or with a U, 83 quadrupole couplings lay typically 10% from the measured ones, but small ones can be far off, and in four salts with nearly degenerate d orbitals Fe's Mössbauer splittings were mostly 1.6 to 3 times too large."}, "notes": ["The gradients are for atoms at rest. Vzz is the tensor's principal value of largest size. A coupling is the size of eQVzz/h, for the isotope's tabulated quadrupole moment Q (Stone, IAEA, INDC(NDS)-0833, 2021). A site's number counts its element's sites in the structure's order.", "The remaining notes are on the crystal's structure and ground state.", "Without a U, r²SCAN can turn an insulating oxide or halide with moments into a metal.", "r²SCAN can give a metal moments that are too large, or that the real one lacks, and can choose the wrong order."], "caution": "Some of these results are doubtful; see the notes after them.", "values": {"sites": {"Cu1": {"Vzz_1e21_V_per_m2": 0.55, "asymmetry": 0.54, "Vzz_axis": "towards a neighbouring O", "isotope": "63Cu", "quadrupole_coupling_size_MHz": 2.94, "highest_NQR_line_MHz": 1.54}, "Cu2": {"Vzz_1e21_V_per_m2": -13.2, "asymmetry": 0.03, "Vzz_axis": "at 87° to its shortest bond (to O)", "isotope": "63Cu", "quadrupole_coupling_size_MHz": 70.3, "highest_NQR_line_MHz": 35.2}, "O": {"Vzz_1e21_V_per_m2": -8.07, "asymmetry": 0.6, "isotope": "17O", "quadrupole_coupling_size_MHz": 5.0, "highest_NQR_line_MHz": 1.41}}}, "structure": {"cell": {"a": 9.205}, "sites": [["Cu", "8a", 0, 0, 0], ["Cu", "24d", 0.2848, 0, 0.25], ["O", "48e", 0.0842, 0.127, 0.6487]], "relaxed_in": "r²SCAN", "starting_structure": "a calculated one from the Alexandria database"}, "ground_state": {"method": "r²SCAN", "program": "dft", "energy_above_hull_meV_per_atom": 92, "magnetic_order": "antiferromagnetic"}, "notes_on_the_results": {"notes": ["By Löwdin's projections, Cu1's d orbitals hold 9.06 electrons, and dxy + dx²−y² − (dxz + dyz)/2 − dz² is +0.02, with z along the axis of Vzz; Cu2's d orbitals hold 9.14 electrons, and dxy + dx²−y² − (dxz + dyz)/2 − dz² is −0.51, with z along the axis of Vzz. These counts move charge from anions to cations, so they compare only between sites with like neighbours, and to about 0.03 electron. A positive imbalance makes Vzz more positive, but uneven p orbitals, which aren't counted, often outweigh it.", "At O, a coarser mesh of k-points may change the gradient by up to a quarter, or by 0.04 × 10²¹ V/m² where it is small.", "The gradients are those of the magnetic state, whose order, uneven filling of the orbitals or slight distortion can give a site a gradient or an asymmetry that the structure's symmetry forbids. Where it makes a site's atoms differ, the largest is given. Vzz runs from −13.2 to −12.6 at Cu2 and from −8.07 to −6.24 at O. An NQR line leaves out the hyperfine field of that order, which would split it.", "The remaining notes are on the crystal's structure and ground state.", "Another structure of this formula, one from the Materials Project in space group Fdd2, lies 19 meV per atom below the crystal.", "In its magnetic order, a distortion shifts atoms by up to 0.01 Å, which is averaged out in the structure that is given."]}, "run_times": {"this_property": ["r²SCAN single point with electric field gradients, 2 runs (40 atoms, spin-polarised): 6.0 min (192 k-points) and 10 min (256 k-points) on 16 vCPUs (Intel Xeon).", "r²SCAN single point (40 atoms, 256 k-points, spin-polarised): 3.1 min on 16 vCPUs (AMD EPYC).", "Together these used 5.2 vCPU-hours."]}}